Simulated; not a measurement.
{"formula": "NbO(AsO4)", "space_group": "Pna2_1", "property": "elastic stiffness", "method": {"name": "r²SCAN, from the stresses under strains of about 1% with the atoms relaxed, at 0 K", "program": "dft", "known_error": "In our tests of r²SCAN on semiconductors and insulators without moments, the bulk modulus was typically 6% from the measured one (167 crystals), and the shear modulus 4%, mostly too high (57)."}, "notes": ["The constants are the independent ones, in Voigt's notation, with x along a and y in the plane of a and b.", "The first three moduli are a polycrystal's, as Hill's means of Reuss's and Voigt's bounds, and they give the sound speeds and the Debye temperature. The hydrostatic bulk modulus is a single crystal's, in the limit of zero pressure. The minimum conductivity is Cahill's estimate of what vibrations alone would carry in the same solid fully disordered, at high temperature, and isn't the crystal's.", "An elastically stable crystal can still have unstable vibrations.", "The remaining notes are on the crystal's structure and ground state.", "In a wide-gap oxide of Ti, V, Nb, Ta, Mo or W, the gap in r²SCAN is typically 0 to 15% below the measured edge of absorption, by our tests."], "values": {"bulk_modulus_GPa": 55.8, "shear_modulus_GPa": 40.3, "young_modulus_GPa": 97.5, "poisson_ratio": 0.21, "elastically_stable": true, "elastic_constants_GPa": {"C11": 175, "C12": 37.0, "C13": 20.3, "C22": 98.1, "C23": 15.3, "C33": 105, "C44": 67.7, "C55": 30.0, "C66": 21.5}, "density_g_per_cm3": 3.83, "hydrostatic_bulk_modulus_GPa": 53.4, "bulk_modulus_bounds_GPa": [53.4, 58.1], "shear_modulus_bounds_GPa": [36.5, 44.2], "universal_anisotropy_index": 1.1, "bulk_over_shear_modulus": 1.38, "young_moduli_along_x_y_z_GPa": [159, 89.1, 101], "linear_compressibilities_along_x_y_z_per_TPa": [3.17, 7.79, 7.78], "longitudinal_sound_speed_km_per_s": 5.35, "transverse_sound_speed_km_per_s": 3.24, "mean_sound_speed_km_per_s": 3.59, "debye_temperature_K": 430, "minimum_lattice_thermal_conductivity_W_per_m_K": 1.1}, "structure": {"cell": {"a": 11.647, "b": 6.798, "c": 5.426}, "sites": [["Nb", "4a", 0.0591, 0.1593, 0], ["As", "4a", 0.1541, 0.4686, 0.4791], ["O", "4a", 0.0101, 0.0314, 0.2897], ["O", "4a", 0.0853, 0.6842, 0.5049], ["O", "4a", 0.1123, 0.3106, 0.6968], ["O", "4a", 0.1339, 0.3798, 0.1958], ["O", "4a", 0.2049, 0.0129, 0.0116]], "relaxed_in": "r²SCAN", "starting_structure": "a guess, made by putting other elements into another crystal's structure, and relaxing or resizing it with learned potentials"}, "ground_state": {"method": "r²SCAN", "program": "dft", "energy_above_hull_meV_per_atom": 7, "magnetic_order": "none"}, "notes_on_the_results": {"notes": ["The remaining notes are on the crystal's structure and ground state.", "The crystal lies 7 meV per atom above another structure of this formula, one from OQMD in space group P4/n."]}, "run_times": {"this_property": ["r²SCAN relaxation in a fixed cell for the elastic constants, 7 runs (28 atoms, 48 k-points): from 17 s (1 step) to 91 s (7 steps) on 16 vCPUs (Intel Xeon), summing to 7.4 min."]}}